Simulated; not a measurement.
{"material": "TiNBr on arsenene", "family": "stacked monolayers of unlike semiconductors", "design": {"first": "arsenene", "second": "TiNBr"}, "what": "The band offsets of one monolayer on another. The barrier for an electron is the second sheet's conduction edge less the first's, and for a hole the first's valence edge less the second's. Where a sheet's two faces are of different elements, the one named last faces the other sheet. A polar sheet's free structure may be given either way up. No sheet's stability was tested. Structures are Cartesian, in Å.", "method": "Each free sheet is relaxed in r²SCAN+rVV10 within its structure type, after a rough relaxation in PBEsol. Its band edges against the vacuum are HSE06's, with r²SCAN's shift by spin–orbit coupling. A slightly strained common cell, relaxed in r²SCAN+rVV10, adds the dipole that joining makes. It stands for a twisted or incommensurate stack, on which the spacing and binding depend. The sheets' mixing of states and screening of each other are left out, as are excitons, and an alloy is one ordered cell. All is in VASP, without spin polarisation.", "check_against_measurements": {"summary": "No barrier for electrons was scored against a measurement in this family. Five between dichalcogenides of Mo, W or Pt were missed by 0.07 eV on average (Baranowski 2017, Li 2021, Catanzaro 2023, Zhao 2024, Zhang 2025). The one that was found for another sheet, from MoS₂ into BN, is converted from two measurements for holes that disagree (Xing 2020, Huberich 2026), and the calculation is 1.3 eV under their mean. The barrier for holes failed its check, mostly through doubtful measurements that it missed by up to 2.8 eV, as from WSe₂ into SnS₂ (Zribi 2019). It was 0.4 to 0.5 eV too small into BN from three dichalcogenides (Ulstrup 2019, Sushko 2020, Magorrian 2022), and 0.4 too large from MoSe₂ into PbI₂ (Xiao 2020). From WS₂ into GaS it is 0.97 eV, against 0.58 for stoichiometric GaS and 0.92 for a sulphur-poor film (Lu 2021). The least change below is a guess from those misses. No binding energy was checked.", "properties": {"barrier for electrons": {"bar": "unchecked", "least_change_taken_as_resolved": "0.6 eV"}}, "failed": {"barrier for holes": "an error in a change of 1.12 eV, against a bar of 0.35 and 1.07 for predicting no change, mostly through three doubtful measurements among nine"}}, "caution": "Some of these results are doubtful; see the notes after them.", "first": {"name": "arsenene", "formula": "As", "structure_type": "a buckled honeycomb", "edges_against_the_facing_vacuum_eV": {"r2SCAN": {"valence": -5.662, "conduction": -3.724}, "HSE06": {"valence": -5.839, "conduction": -3.596}, "HSE06_with_spin_orbit_shift": {"valence": -5.713, "conduction": -3.596}}, "edges_in_this_cell's_zone": ["Γ", "0.68 Å⁻¹ from Γ"], "gap_eV": 2.117, "least_direct_gap_eV": 2.726, "vacuum_rise_from_far_to_facing_side_eV": 0.0, "before_relaxing": {"symbols": ["As", "As"], "cell": [[3.5224, 0.0, 0.0], [-1.7612, 3.050488, 0.0], [0.0, 0.0, 15.236379]], "positions": [[0.0, 0.0, 7.0], [0.0, 2.033659, 8.236379]]}, "relaxed": {"symbols": ["As", "As"], "cell": [[3.564019, 0.0, 0.0], [-1.78201, 3.086531, 0.0], [0.0, 0.0, 15.377451]], "positions": [[0.0, 0.0, 7.0], [0.0, 2.057687, 8.377451]]}}, "second": {"name": "TiNBr", "formula": "TiNBr", "structure_type": "rectangular, like FeOCl", "edges_against_the_facing_vacuum_eV": {"r2SCAN": {"valence": -6.545, "conduction": -5.611}, "HSE06": {"valence": -6.939, "conduction": -5.342}, "HSE06_with_spin_orbit_shift": {"valence": -6.931, "conduction": -5.334}}, "edges_in_this_cell's_zone": ["Γ", "Γ"], "gap_eV": 1.597, "least_direct_gap_eV": 1.597, "vacuum_rise_from_far_to_facing_side_eV": -0.0, "before_relaxing": {"symbols": ["Ti", "Ti", "N", "Br", "N", "Br"], "cell": [[3.349, 0.0, 0.0], [0.0, 3.927, 0.0], [0.0, 0.0, 19.49912]], "positions": [[0.0, 0.0, 10.41612], [1.6745, 1.9635, 9.083], [0.0, 1.9635, 10.16616], [1.6745, 0.0, 12.49912], [1.6745, 0.0, 9.33296], [0.0, 1.9635, 7.0]]}, "relaxed": {"symbols": ["Ti", "Ti", "N", "Br", "N", "Br"], "cell": [[3.354744, 0.0, 0.0], [0.0, 3.920715, 0.0], [0.0, 0.0, 19.479949]], "positions": [[0.0, 0.0, 10.496397], [1.677372, 1.960358, 8.983553], [0.0, 1.960358, 10.085304], [1.677372, 0.0, 12.479949], [1.677372, 0.0, 9.394645], [0.0, 1.960358, 7.0]]}}, "alignment": "type II, with electrons in TiNBr and holes in arsenene, 0.61 eV apart", "barriers_from_first_into_second_eV": {"electron": -1.51, "hole": 0.991}, "stack": {"principal_strains": [[-0.0042, -0.0101], [0.0104, 0.0042]], "spacing_A": 3.612, "rigid_binding_meV_per_A2": 10.71, "rise_of_second_sheet_by_the_dipole_eV": 0.228, "before_relaxing": {"symbols": ["As", "As", "As", "As", "As", "As", "As", "As", "As", "As", "As", "As", "As", "As", "As", "As", "As", "As", "As", "As", "As", "As", "As", "As", "As", "As", "As", "As", "As", "As", "As", "As", "Ti", "Ti", "N", "Br", "N", "Br", "Ti", "Ti", "N", "Br", "N", "Br", "Ti", "Ti", "N", "Br", "N", "Br", "Ti", "Ti", "N", "Br", "N", "Br", "Ti", "Ti", "N", "Br", "N", "Br", "Ti", "Ti", "N", "Br", "N", "Br", "Ti", "Ti", "N", "Br", "N", "Br", "Ti", "Ti", "N", "Br", "N", "Br", "Ti", "Ti", "N", "Br", "N", "Br", "Ti", "Ti", "N", "Br", "N", "Br", "Ti", "Ti", "N", "Br", "N", "Br", "Ti", "Ti", "N", "Br", "N", "Br", "Ti", "Ti", "N", "Br", "N", "Br"], "cell": [[12.288799, 0.0, 0.0], [-0.044708, 14.118651, 0.0], [0.0, 0.0, 24.2234]], "positions": [[9.17748, 12.353819, 7.0], [10.207135, 10.588988, 8.377451], [3.033081, 12.353819, 7.0], [4.062735, 10.588988, 8.377451], [6.110869, 10.588988, 7.0], [7.140523, 8.824157, 8.377451], [9.188657, 8.824157, 7.0], [10.218312, 7.059326, 8.377451], [-0.033531, 10.588988, 7.0], [0.996124, 8.824157, 8.377451], [3.044258, 8.824157, 7.0], [4.073912, 7.059326, 8.377451], [6.122046, 7.059325, 7.0], [7.1517, 5.294494, 8.377451], [9.199834, 5.294494, 7.0], [10.229488, 3.529663, 8.377451], [-0.022354, 7.059325, 7.0], [1.007301, 5.294494, 8.377451], [3.055434, 5.294494, 7.0], [4.085089, 3.529663, 8.377451], [6.133223, 3.529663, 7.0], [7.162877, 1.764831, 8.377451], [9.211011, 1.764831, 7.0], [10.240665, 0.0, 8.377451], [-0.011177, 3.529663, 7.0], [1.018478, 1.764831, 8.377451], [3.066611, 1.764831, 7.0], [4.096266, 0.0, 8.377451], [6.144399, -0.0, 7.0], [7.129347, 12.35382, 8.377451], [0.0, 0.0, 7.0], [0.984947, 12.35382, 8.377451], [4.0499, 13.202601, 13.727003], [5.474717, 11.0305, 15.239847], [5.942205, 12.659576, 14.138096], [3.582413, 11.573526, 11.743451], [3.582413, 11.573526, 14.828755], [5.942205, 12.659576, 17.2234], [7.834508, 12.116551, 13.727003], [9.259325, 9.94445, 15.239847], [9.726813, 11.573526, 14.138096], [7.367021, 10.487476, 11.743451], [7.367021, 10.487476, 14.828755], [9.726813, 11.573526, 17.2234], [11.619116, 11.030501, 13.727003], [0.755134, 8.8584, 15.239847], [1.222622, 10.487475, 14.138096], [11.151629, 9.401426, 11.743451], [11.151629, 9.401426, 14.828755], [1.222622, 10.487475, 17.2234], [3.114925, 9.944451, 13.727003], [4.539742, 7.77235, 15.239847], [5.00723, 9.401425, 14.138096], [2.647438, 8.315375, 11.743451], [2.647438, 8.315375, 14.828755], [5.00723, 9.401425, 17.2234], [6.899533, 8.8584, 13.727003], [8.32435, 6.6863, 15.239847], [8.791838, 8.315375, 14.138096], [6.432046, 7.229325, 11.743451], [6.432046, 7.229325, 14.828755], [8.791838, 8.315375, 17.2234], [10.684141, 7.77235, 13.727003], [12.108958, 5.60025, 15.239847], [0.287647, 7.229325, 14.138096], [10.216654, 6.143275, 11.743451], [10.216654, 6.143275, 14.828755], [0.287647, 7.229325, 17.2234], [2.17995, 6.6863, 13.727003], [3.604767, 4.5142, 15.239847], [4.072255, 6.143275, 14.138096], [1.712463, 5.057225, 11.743451], [1.712463, 5.057225, 14.828755], [4.072255, 6.143275, 17.2234], [5.964558, 5.60025, 13.727003], [7.389375, 3.42815, 15.239847], [7.856863, 5.057225, 14.138096], [5.497071, 3.971175, 11.743451], [5.497071, 3.971175, 14.828755], [7.856863, 5.057225, 17.2234], [9.749166, 4.5142, 13.727003], [11.173983, 2.3421, 15.239847], [11.641471, 3.971175, 14.138096], [9.281679, 2.885125, 11.743451], [9.281679, 2.885125, 14.828755], [11.641471, 3.971175, 17.2234], [1.244975, 3.42815, 13.727003], [2.669792, 1.25605, 15.239847], [3.13728, 2.885125, 14.138096], [0.777488, 1.799075, 11.743451], [0.777488, 1.799075, 14.828755], [3.13728, 2.885125, 17.2234], [5.029583, 2.3421, 13.727003], [6.4544, 0.17, 15.239847], [6.921888, 1.799075, 14.138096], [4.562096, 0.713025, 11.743451], [4.562096, 0.713025, 14.828755], [6.921888, 1.799075, 17.2234], [8.814191, 1.25605, 13.727003], [10.1943, 13.202601, 15.239847], [10.706495, 0.713025, 14.138096], [8.301996, 13.745626, 11.743451], [8.301996, 13.745626, 14.828755], [10.706495, 0.713025, 17.2234], [0.31, 0.17, 13.727003], [1.690109, 12.116551, 15.239847], [2.157597, 13.745626, 14.138096], [12.086604, 12.659576, 11.743451], [12.086604, 12.659576, 14.828755], [2.157597, 13.745626, 17.2234]]}, "relaxed": {"symbols": ["As", "As", "As", "As", "As", "As", "As", "As", "As", "As", "As", "As", "As", "As", "As", "As", "As", "As", "As", "As", "As", "As", "As", "As", "As", "As", "As", "As", "As", "As", "As", "As", "Ti", "Ti", "N", "Br", "N", "Br", "Ti", "Ti", "N", "Br", "N", "Br", "Ti", "Ti", "N", "Br", "N", "Br", "Ti", "Ti", "N", "Br", "N", "Br", "Ti", "Ti", "N", "Br", "N", "Br", "Ti", "Ti", "N", "Br", "N", "Br", "Ti", "Ti", "N", "Br", "N", "Br", "Ti", "Ti", "N", "Br", "N", "Br", "Ti", "Ti", "N", "Br", "N", "Br", "Ti", "Ti", "N", "Br", "N", "Br", "Ti", "Ti", "N", "Br", "N", "Br", "Ti", "Ti", "N", "Br", "N", "Br", "Ti", "Ti", "N", "Br", "N", "Br"], "cell": [[12.288799, 0.0, 0.0], [-0.044708, 14.118651, 0.0], [0.0, 0.0, 24.471906]], "positions": [[9.172904, 12.353854, 7.009474], [10.207778, 10.594293, 8.398831], [3.029958, 12.348593, 7.002942], [4.067628, 10.587006, 8.394338], [6.108194, 10.586402, 7.006626], [7.144199, 8.825281, 8.397161], [9.184231, 8.824795, 7.005347], [10.221888, 7.065706, 8.391551], [12.250612, 10.587012, 7.008477], [0.997521, 8.826505, 8.399153], [3.039753, 8.819517, 7.008576], [4.077094, 7.059612, 8.40153], [6.118183, 7.055927, 7.01041], [7.156186, 5.296386, 8.40225], [9.195255, 5.293201, 7.007498], [10.237567, 3.534375, 8.394963], [12.262779, 7.059768, 7.002691], [1.006523, 5.297544, 8.389506], [3.052292, 5.292509, 7.007166], [4.083879, 3.529646, 8.398436], [6.129023, 3.527546, 7.012416], [7.16418, 1.767496, 8.40388], [9.206421, 1.763183, 7.011917], [10.245312, 0.003645, 8.401802], [-0.015208, 3.528039, 7.0], [1.023963, 1.76678, 8.38582], [3.064955, 1.762331, 7.001637], [4.096448, -0.002257, 8.391125], [6.141384, -0.001455, 7.008471], [7.129813, 12.356039, 8.399053], [-0.004771, -0.00403, 7.005729], [0.992981, 12.354838, 8.395331], [4.048687, 13.201267, 13.997475], [5.475804, 11.030041, 15.488624], [5.942507, 12.659269, 14.402607], [3.580176, 11.579125, 12.009132], [3.582464, 11.573462, 15.078771], [5.942496, 12.659478, 17.470938], [7.834652, 12.117676, 13.994041], [9.257936, 9.943341, 15.48919], [9.726532, 11.573309, 14.402659], [7.366987, 10.488296, 12.004529], [7.367356, 10.487286, 15.0773], [9.727018, 11.573542, 17.471267], [11.619596, 11.031466, 13.996168], [0.755491, 8.859335, 15.489841], [1.222867, 10.487535, 14.403725], [11.153149, 9.398138, 12.006383], [11.151621, 9.40141, 15.077939], [1.222603, 10.487656, 17.471906], [3.11364, 9.942964, 13.995805], [4.540616, 7.773423, 15.488408], [5.007719, 9.401868, 14.402059], [2.649375, 8.316355, 12.006267], [2.647372, 8.316164, 15.077703], [5.007868, 9.401042, 17.47105], [6.900621, 8.859041, 13.99381], [8.323426, 6.684432, 15.489327], [8.791777, 8.315325, 14.403164], [6.431728, 7.228557, 12.004425], [6.432115, 7.230069, 15.077497], [8.791385, 8.315244, 17.470808], [10.684416, 7.77386, 13.997027], [12.109431, 5.600195, 15.489143], [0.287482, 7.229445, 14.403084], [10.215894, 6.136985, 12.010713], [10.216986, 6.143449, 15.078718], [0.288095, 7.229736, 17.471014], [2.179628, 6.684446, 13.997142], [3.606047, 4.515593, 15.489453], [4.072821, 6.143667, 14.403579], [1.717723, 5.055283, 12.013515], [1.712721, 5.057981, 15.078591], [4.072528, 6.143267, 17.470691], [5.965547, 5.599567, 13.994882], [7.389768, 3.427062, 15.489678], [7.85706, 5.057109, 14.403558], [5.500437, 3.972322, 12.007079], [5.497548, 3.972028, 15.078822], [7.857158, 5.056785, 17.471227], [9.749466, 4.516074, 13.996394], [11.173227, 2.342087, 15.489046], [11.641328, 3.971256, 14.403413], [9.2783, 2.881401, 12.008959], [9.281699, 2.884528, 15.078595], [11.641475, 3.971217, 17.47096], [1.245837, 3.426813, 13.998845], [2.670822, 1.257536, 15.490016], [3.137692, 2.885187, 14.403319], [0.775261, 1.798637, 12.017912], [0.777944, 1.799217, 15.079762], [3.137878, 2.885724, 17.47133], [5.029729, 2.341006, 13.996866], [6.455829, 0.169348, 15.488877], [6.922068, 1.799292, 14.403673], [4.564973, 0.718247, 12.011914], [4.562134, 0.713258, 15.078609], [6.922736, 1.798681, 17.470917], [8.813863, 1.257862, 13.995133], [10.193015, 13.201605, 15.48871], [10.705944, 0.712465, 14.403698], [8.301556, 13.746393, 12.00584], [8.301901, 13.745503, 15.077578], [10.706641, 0.713442, 17.470915], [0.310792, 0.170377, 13.999109], [1.690376, 12.117307, 15.490121], [2.157765, 13.746271, 14.403889], [12.082923, 12.660227, 12.009438], [12.086829, 12.658389, 15.078448], [2.157634, 13.745503, 17.47138]]}}, "notes_on_the_results": {"warnings": ["Whatever its alignment is said to be, the junction has next to no gap, by HSE06's or r²SCAN's edges or at the k-points of the strained stack. Electrons can then cross between the sheets, which the stack's coarse k-mesh counts badly, so the dipole, the barriers and the type of alignment are unreliable."]}, "run_times": ["r²SCAN+rVV10 relaxation of a free sheet in VASP, on 9×9 k-points (2 atoms): 162 s on 16 vCPUs (AMD EPYC).", "r²SCAN and HSE06 bands of a free sheet in VASP, on 18×18 k-points (2 atoms): 73 s on 16 vCPUs (AMD EPYC).", "r²SCAN bands of a free sheet with spin–orbit coupling in VASP, on 36×36 k-points (2 atoms): 79 s on 16 vCPUs (AMD EPYC).", "r²SCAN+rVV10 relaxation of a free sheet in VASP, on 10×8 k-points (6 atoms): 735 s on 16 vCPUs (AMD EPYC).", "r²SCAN and HSE06 bands of a free sheet in VASP, on 14×12 k-points (6 atoms): 1,091 s on 16 vCPUs (Intel Xeon).", "r²SCAN bands of a free sheet with spin–orbit coupling in VASP, on 28×24 k-points (6 atoms): 1,035 s on 16 vCPUs (AMD EPYC).", "r²SCAN+rVV10 search for the stack's spacing in VASP, on 2×2 k-points (110 atoms): 9,392 s on 60 vCPUs (AMD EPYC).", "r²SCAN+rVV10 relaxation of the stack in VASP, on 2×2 k-points (110 atoms): 1,811 s on 60 vCPUs (AMD EPYC).", "r²SCAN+rVV10 energy and dipole of the stack in VASP, on 2×2 k-points (110 atoms): 1,472 s on 60 vCPUs (AMD EPYC).", "r²SCAN+rVV10 energy and dipole of the stack's lower sheet in VASP, on 2×2 k-points (32 atoms): 227 s on 60 vCPUs (AMD EPYC).", "r²SCAN+rVV10 energy and dipole of the stack's upper sheet in VASP, on 2×2 k-points (78 atoms): 929 s on 60 vCPUs (AMD EPYC)."]}